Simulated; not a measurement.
{"formula": "KYMnSe3", "space_group": "Cmcm", "property": "refractive index and optical absorption", "method": {"name": "r²SCAN+rVV10 by independent particles, moved to HSE06's gap, without excitons, local fields, phonons or spin–orbit coupling", "program": "dft", "known_error": "We have no test on magnets, and in our tests on 54 other crystals with direct gaps over 1.2 eV, it missed the refractive index measured below the gap by 3% on average."}, "notes": ["In a magnet one shift for all transitions is crude, and those within an ion's own shell, which colour many such crystals, are missing.", "The onsets share the error of HSE06's gap. In our tests on eight chalcogenides of divalent manganese, HSE06 missed the measured gap by 0.3 eV on average, and was about 1 eV too narrow in the one oxide.", "The remaining notes are on the crystal's structure and ground state.", "Without a U, the gap in r²SCAN+rVV10 of a compound with moments on an open d shell can be several times too narrow.", "r²SCAN+rVV10 can choose the wrong magnetic order, or give one to a crystal that really has none."], "structure": {"cell": {"a": 4.143, "b": 14.411, "c": 10.968}, "sites": [["K", "4c", 0, 0.2551, 0.25], ["Y", "4a", 0, 0, 0], ["Mn", "4c", 0, 0.5372, 0.25], ["Se", "4c", 0, 0.9344, 0.25], ["Se", "8f", 0, 0.3701, 0.5604]], "relaxed_in": "r²SCAN+rVV10", "starting_structure": "a calculated one from the Alexandria database"}, "values": {"refractive_index_at_long_wavelengths": 2.3, "electronic_permittivity": 5.28, "refractive_index_at_589_nm": 2.45, "refractive_index_at_589_nm_by_polarisation": {"along a": 2.51, "along b": 2.29, "along c": 2.55}, "birefringence_at_long_wavelengths": 0.182, "birefringence_at_589_nm": 0.262, "abbe_number": 10, "onset_of_direct_absorption_at_1_per_μm_eV": 3.13, "onset_above_band_gap_eV": 0.26, "onset_of_direct_absorption_at_10_per_μm_eV": 3.28, "direct_absorption_at_589_nm_per_μm": 0, "efficiency_of_an_ideal_solar_cell_0.5_μm_thick_by_direct_absorption_percent": 3.1}, "ground_state": {"method": "r²SCAN+rVV10", "program": "dft", "energy_above_hull_meV_per_atom": 24, "magnetic_order": "antiferromagnetic"}, "notes_on_the_results": {"notes": ["Every transition is moved up by 0.88 eV, which makes the least direct gap 2.99 eV, as in HSE06. The band gap in HSE06 is 2.87 eV, and without phonons nothing is absorbed between the two.", "The transition across r²SCAN+rVV10's least direct gap is forbidden or nearly so: its Kane energy 2|p|²/m is under 0.01 eV. The first transition at that point whose mean Kane energy is 1 eV or more lies 1.63 eV higher.", "Some polarisation reaches 1 per μm at 3.12 eV, and at 3.28 eV all of them do, a spread of 0.16 eV. By axis, it is first reached at 3.15 eV along a, 3.27 eV along b and 3.12 eV along c.", "Up to 10 eV, the mean ε₂, smoothed by 0.1 eV, has 5 peaks, of which the lowest in energy and the most prominent are 5.1 at 3.7 eV, 5.8 at 5.3 eV, 6.7 at 6.8 eV and 6.4 at 8.4 eV.", "Sunlight (AM1.5G) offers 2.6 mA/cm² above the band gap of 2.87 eV, of which a film 500 nm thick on a mirror, with no reflection at its front, absorbs 1.3 by direct transitions. With only the radiative loss of a perfect absorber with that gap, a film's efficiency would be 3.1%."]}, "run_times": {"this_property": ["HSE06 single point with band energies (24 atoms, 12 k-points, bands at 8 k-points, spin-polarised): 3.1 min on 32 vCPUs (Intel Xeon).", "r²SCAN+rVV10 single point with independent-particle optics (24 atoms, 60 k-points, 30-point k-mesh for the optics, 323 bands, k·p interpolation between the k-points, spin-polarised): 5.0 min on 16 vCPUs (Intel Xeon).", "r²SCAN+rVV10 single point with independent-particle optics (24 atoms, 60 k-points, 1 k-point for the optics, 84 empty bands, spin-polarised): 2.0 min on 16 vCPUs (Intel Xeon).", "Together these used 3.6 vCPU-hours."]}}